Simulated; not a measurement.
{"formula": "LaNi5Ge2", "space_group": "Immm", "property": "Bader charges", "method": {"name": "r²SCAN, with Bader's analysis of the density", "program": "our DFT code", "known_error": "In our tests on over 100 crystals, our DFT code's and VASP's mean charges of an element differed by 0.01 e in the median, and by about 0.3 e at most, in perchlorates, where our DFT code's match a calculation with all the electrons."}, "notes": ["A Bader charge is not an oxidation state: in a salt it's usually smaller, and in an alloy it also counts how the atoms share the space.", "Our own script averages the atoms' charges, and gives any maximum of the density on a bond between two like atoms of a non-metal or metalloid to those atoms.", "Electrons between the atoms, as in an electride, count as an atom's unless the density has a maximum there."], "values": {"mean_charges_e": {"La": 1.49, "Ni": -0.22, "Ge": -0.2}, "mean_basin_volumes_Å3": {"La": 20.0, "Ni": 13.2, "Ge": 15.1}}, "structure": {"cell": {"a": 3.76, "b": 6.608, "c": 9.361}, "sites": [["La", "2a", 0, 0, 0], ["Ni", "2d", 0.5, 0, 0.5], ["Ni", "8l", 0, 0.184, 0.3574], ["Ge", "4j", 0.5, 0, 0.2569]], "relaxed_in": "r²SCAN", "starting_structure": "a calculated one from the Alexandria database"}, "ground_state": {"method": "r²SCAN", "program": "our DFT code", "energy_above_hull_meV_per_atom": 70, "magnetic_order": "none"}, "run_times": {"this_property": ["Our DFT code, r²SCAN single point with Bader charges (8 atoms, 864 k-points): 63 s on 4 vCPUs (AMD EPYC)."]}}